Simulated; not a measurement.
{"series": "XPS lines: Interstitial O at the interface, for amorphous Al₂O₃ between electrodes, by the electrode", "what_changes": "the electrode. The atom with the hole differs too, as each member says", "about": "These values are gathered from the members' own records, and the series may have further members that aren't given here. A pair of members is compared in the methods that have both. The methods disagree on it if two put it in opposite orders, each by more than any stated margin, and it's otherwise too close to tell if one is within that margin. Signs are counted likewise. A percentage is null where the mean size is within the margin. Agreement between methods doesn't show that they're right.", "quantities": [{"quantity": "the change that the defect makes in an atom's Al 2p binding energy, in eV", "methods_and_checks": ["XPS binding energies by ΔSCF in VASP 6.6.1, with plane waves to 420 eV and PAW potentials, in the meta-GGA r²SCAN, the meta-GGA LAK and the GGA PBEsol, each self-consistent. A binding energy is the total energy with one core electron taken from one atom, less the ground state's, with the atoms held. The valence electrons relax about the hole. The hole is spherical and has no spin, and the other core electrons are frozen, so there are no multiplets, spin–orbit splittings, satellites or widths. The structures were relaxed beforehand in our DFT code's r²SCAN. The runs have the one k-point (¼, ¼, 0), 0.2 eV of Gaussian smearing and no spin. The electron goes to the Fermi level, so the cell stays neutral. The hole's periodic images are removed by this study's own model of a Gaussian charge between grounded plates, with the oxide's calculated optical permittivity. The metal's electrons screen the hole, partly on its own atom, whose gain is counted in the bands within about 1 eV of the Fermi level. Holes are made only in the metal and within about 5.5 Å of it, since in so small a cell a further one and its images can pull the oxide's conduction band down to the Fermi level. The defect has the lowest form that a search found near its site, from starts that were built by rule or proposed by learned potentials. It's named as it was built, and its bonds show what it became. Only a few of the added and near atoms have a hole. Most near ones were picked for a bond to an added atom or for the largest change of their potential in our DFT code, so they aren't typical. The Fermi level sets its charge. Its own images are removed by that model too, with the static permittivity and a charge that is fitted to the far atoms' levels. Each binding energy is calculated as a difference from the same line in a gas, and put on an absolute scale by the measured Al 2p at 79.33 eV in Al(C₅H₇O₂)₃ (as given in Schaaf, Lawrence Berkeley Laboratory preprint LBL-4176, 1975, on an old scale that is probably about 0.2 eV low). A shift uses no measured value. Against measurements, this study's HSE06 values (r²SCAN's at metals) were off on average by 0.32 eV (28.4%) in 55 shifts of atoms at interfaces or defects (with the right sign in 50 of the 51 of 0.3 eV or more), 0.33 eV (12.1%) in 16 shifts between layers (with the right sign in 16 of the 16 of 0.3 eV or more) and 0.42 eV (42% of a typical shift of 1 eV) in 38 lines counted from another element's or from a metal's Fermi level. Our marks are 25% with nine right signs in ten for each of the first two groups, and 0.5 eV for the third. By those, the first misses. Without GeO₂'s values, whose miss led us to change Ge's PAW file, the first group was 0.29 eV (26.6%) off, and the first misses. 49 more measured values have no calculated one. A measured peak's assignment to a bonding is itself often inferred, and some were measured on another shell, as Ga's and Ge's 3d. As a test of the frozen core, HSE06's shifts between gas molecules were set against all-electron ΔSCF in PySCF: Al 2p was, on average over 2 shifts, 0.15 eV (12%) off. Each value is one atom's, in one small model, and atoms of one bonding differ by a few tenths of an eV in a glass. The core is frozen but for the hole."], "members": [{"member": "Mo(110) with 6.2 more O per nm²: interstitial O, 1.1 Å outside the electrode's outer plane at interface 2: Al178, bonded to the added O, with bonds to five O", "r²SCAN": -0.03, "LAK": -0.07, "PBEsol": 0.0}, {"member": "TaN(001) with 4.8 more O per nm²: interstitial O, 2.0 Å into the amorphous Al₂O₃ from the electrode's outer plane at interface 2: Al201, bonded to the added O, with bonds to five O", "note": "With the defect, O193 lies 2.6 Å from its own site in the clean stack; the added O328 has taken the site of O193; 6 bonds beyond the defect's own atoms have formed or broken, so the changes include a rearrangement of the stack.", "r²SCAN": -0.73, "LAK": -0.75, "PBEsol": -0.68}, {"member": "TiN(001) with 5.2 more O per nm²: interstitial O, 1.7 Å into the amorphous Al₂O₃ from the electrode's outer plane at interface 1: Al277, bonded to the added O, with bonds to four O", "note": "With the defect, Al277 lies 1.8 Å from its own site in the clean stack; Ti117 lies 2.7 Å from its own site in the clean stack; O302 lies 2.5 Å from its own site in the clean stack; the added O313 has taken the site of O302; 22 bonds beyond the defect's own atoms have formed or broken, so the changes include a rearrangement of the stack.", "r²SCAN": -0.87, "LAK": -0.87, "PBEsol": -0.85}, {"member": "TiN(001) with 5.2 more O per nm²: interstitial O, 2.1 Å into the amorphous Al₂O₃ from the electrode's outer plane at interface 2: Al291, bonded to the added O, with bonds to four O", "note": "With the defect, Ti19 lies 2.6 Å from its own site in the clean stack; the added O313 has taken the site of O311, which has moved by 2.5 Å; 17 bonds beyond the defect's own atoms have formed or broken, so the changes include a rearrangement of the stack.", "r²SCAN": 0.32, "LAK": 0.36, "PBEsol": 0.26}, {"member": "TiN(001): interstitial O, 1.9 Å into the amorphous Al₂O₃ from the electrode's outer plane at interface 1: Al210, bonded to the added O, with bonds to five O and one N", "note": "With the defect, the added O301 has taken the site of O138, which has moved by 2.4 Å; 27 bonds beyond the defect's own atoms have formed or broken, so the changes include a rearrangement of the stack.", "r²SCAN": -0.52, "LAK": -0.53, "PBEsol": -0.48}, {"member": "W(110) with 6.2 more O per nm²: interstitial O, 1.3 Å outside the electrode's outer plane at interface 2: Al136, bonded to the added O, with bonds to five O", "r²SCAN": 0.39, "LAK": 0.43, "PBEsol": 0.37}, {"member": "W(110) with 6.2 more O per nm²: interstitial O, 1.4 Å outside the electrode's outer plane at interface 1: Al150, bonded to the added O, with bonds to six O", "r²SCAN": -0.15, "LAK": -0.15, "PBEsol": -0.12}], "agreement": {"margin": 0.1, "all methods": {"on_each_member's_sign": {"agree": 6, "disagree": 0, "too_close_to_tell": 1}, "on_each_pair's_order": {"agree": 19, "disagree": 0, "too_close_to_tell": 2}}, "LAK against r²SCAN": {"on_each_member's_sign": {"agree": 6, "disagree": 0, "too_close_to_tell": 1}, "on_each_pair's_order": {"agree": 19, "disagree": 0, "too_close_to_tell": 2}, "mean_difference": 0.00143, "mean_absolute_difference_as_percent_of_the_mean_size": 5.0, "mean_absolute_difference_in_changes_between_members_as_percent_of_their_mean_size": 5.8}, "PBEsol against r²SCAN": {"on_each_member's_sign": {"agree": 6, "disagree": 0, "too_close_to_tell": 1}, "on_each_pair's_order": {"agree": 20, "disagree": 0, "too_close_to_tell": 1}, "mean_difference": 0.0129, "mean_absolute_difference_as_percent_of_the_mean_size": 8.3, "mean_absolute_difference_in_changes_between_members_as_percent_of_their_mean_size": 7.2}}}, {"quantity": "the change that the defect makes in an atom's O 1s binding energy, in eV", "methods_and_checks": ["XPS binding energies by ΔSCF in VASP 6.6.1, with plane waves to 420 eV and PAW potentials, in the meta-GGA r²SCAN, the meta-GGA LAK and the GGA PBEsol, each self-consistent. A binding energy is the total energy with one core electron taken from one atom, less the ground state's, with the atoms held. The valence electrons relax about the hole. The hole is spherical and has no spin, and the other core electrons are frozen, so there are no multiplets, spin–orbit splittings, satellites or widths. The structures were relaxed beforehand in our DFT code's r²SCAN. The runs have the one k-point (¼, ¼, 0), 0.2 eV of Gaussian smearing and no spin. The electron goes to the Fermi level, so the cell stays neutral. The hole's periodic images are removed by this study's own model of a Gaussian charge between grounded plates, with the oxide's calculated optical permittivity. The metal's electrons screen the hole, partly on its own atom, whose gain is counted in the bands within about 1 eV of the Fermi level. Holes are made only in the metal and within about 5.5 Å of it, since in so small a cell a further one and its images can pull the oxide's conduction band down to the Fermi level. The defect has the lowest form that a search found near its site, from starts that were built by rule or proposed by learned potentials. It's named as it was built, and its bonds show what it became. Only a few of the added and near atoms have a hole. Most near ones were picked for a bond to an added atom or for the largest change of their potential in our DFT code, so they aren't typical. The Fermi level sets its charge. Its own images are removed by that model too, with the static permittivity and a charge that is fitted to the far atoms' levels. Each binding energy is calculated as a difference from the same line in a gas, and put on an absolute scale by the measured O 1s at 539.9 eV in H₂O (as given in Huang, J. Chem. Theory Comput., 20, 7990, 2024). A shift uses no measured value. Against measurements, this study's HSE06 values (r²SCAN's at metals) were off on average by 0.32 eV (28.4%) in 55 shifts of atoms at interfaces or defects (with the right sign in 50 of the 51 of 0.3 eV or more), 0.33 eV (12.1%) in 16 shifts between layers (with the right sign in 16 of the 16 of 0.3 eV or more) and 0.42 eV (42% of a typical shift of 1 eV) in 38 lines counted from another element's or from a metal's Fermi level. Our marks are 25% with nine right signs in ten for each of the first two groups, and 0.5 eV for the third. By those, the first misses. Without GeO₂'s values, whose miss led us to change Ge's PAW file, the first group was 0.29 eV (26.6%) off, and the first misses. 49 more measured values have no calculated one. A measured peak's assignment to a bonding is itself often inferred, and some were measured on another shell, as Ga's and Ge's 3d. Of the shifts in the first two groups, O's 12 were 0.50 eV (32.1%) off. As a test of the frozen core, HSE06's shifts between gas molecules were set against all-electron ΔSCF in PySCF: O 1s was, on average over 15 shifts, 0.02 eV (1%) off. Each value is one atom's, in one small model, and atoms of one bonding differ by a few tenths of an eV in a glass. The core is frozen but for the hole."], "members": [{"member": "Mo(110) with 6.2 more O per nm²: interstitial O, 1.1 Å outside the electrode's outer plane at interface 2: O231, 2.7 Å from the defect's centre, with bonds to two Al and one Mo", "r²SCAN": -0.3, "LAK": -0.28, "PBEsol": -0.31}, {"member": "TaN(001) with 4.8 more O per nm²: interstitial O, 2.0 Å into the amorphous Al₂O₃ from the electrode's outer plane at interface 2: O193, 2.8 Å from the defect's centre, with bonds to three Al", "note": "With the defect, O193 lies 2.6 Å from its own site in the clean stack; the added O328 has taken the site of O193; 6 bonds beyond the defect's own atoms have formed or broken, so the changes include a rearrangement of the stack.", "r²SCAN": 0.64, "LAK": 0.66, "PBEsol": 0.62}, {"member": "TiN(001) with 5.2 more O per nm²: interstitial O, 1.7 Å into the amorphous Al₂O₃ from the electrode's outer plane at interface 1: O302, 2.8 Å from the defect's centre, with bonds to three Al", "note": "With the defect, Al277 lies 1.8 Å from its own site in the clean stack; Ti117 lies 2.7 Å from its own site in the clean stack; O302 lies 2.5 Å from its own site in the clean stack; the added O313 has taken the site of O302; 22 bonds beyond the defect's own atoms have formed or broken, so the changes include a rearrangement of the stack.", "r²SCAN": 0.04, "LAK": 0.04, "PBEsol": 0.06}, {"member": "TiN(001) with 5.2 more O per nm²: interstitial O, 2.1 Å into the amorphous Al₂O₃ from the electrode's outer plane at interface 2: O309, 3.0 Å from the defect's centre, with bonds to two Ti and one Al", "note": "With the defect, Ti19 lies 2.6 Å from its own site in the clean stack; the added O313 has taken the site of O311, which has moved by 2.5 Å; 17 bonds beyond the defect's own atoms have formed or broken, so the changes include a rearrangement of the stack.", "r²SCAN": 0.71, "LAK": 0.69, "PBEsol": 0.67}, {"member": "TiN(001): interstitial O, 1.9 Å into the amorphous Al₂O₃ from the electrode's outer plane at interface 1: O142, 2.7 Å from the defect's centre, with bonds to three Al", "note": "With the defect, the added O301 has taken the site of O138, which has moved by 2.4 Å; 27 bonds beyond the defect's own atoms have formed or broken, so the changes include a rearrangement of the stack.", "r²SCAN": -0.41, "LAK": -0.42, "PBEsol": -0.33}, {"member": "W(110) with 6.2 more O per nm²: interstitial O, 1.3 Å outside the electrode's outer plane at interface 2: O245, 2.8 Å from the defect's centre, with bonds to three Al", "r²SCAN": -0.19, "LAK": -0.17, "PBEsol": -0.17}, {"member": "W(110) with 6.2 more O per nm²: interstitial O, 1.4 Å outside the electrode's outer plane at interface 1: O121, 2.7 Å from the defect's centre, with bonds to three Al", "r²SCAN": -0.33, "LAK": -0.34, "PBEsol": -0.27}], "agreement": {"margin": 0.1, "all methods": {"on_each_member's_sign": {"agree": 6, "disagree": 0, "too_close_to_tell": 1}, "on_each_pair's_order": {"agree": 16, "disagree": 0, "too_close_to_tell": 5}}, "LAK against r²SCAN": {"on_each_member's_sign": {"agree": 6, "disagree": 0, "too_close_to_tell": 1}, "on_each_pair's_order": {"agree": 18, "disagree": 0, "too_close_to_tell": 3}, "mean_difference": 0.00286, "mean_absolute_difference_as_percent_of_the_mean_size": 3.8, "mean_absolute_difference_in_changes_between_members_as_percent_of_their_mean_size": 3.7}, "PBEsol against r²SCAN": {"on_each_member's_sign": {"agree": 6, "disagree": 0, "too_close_to_tell": 1}, "on_each_pair's_order": {"agree": 16, "disagree": 0, "too_close_to_tell": 5}, "mean_difference": 0.0157, "mean_absolute_difference_as_percent_of_the_mean_size": 9.5, "mean_absolute_difference_in_changes_between_members_as_percent_of_their_mean_size": 9.8}}}, {"quantity": "the added atom's O 1s binding energy from the Fermi level, in eV", "methods_and_checks": ["XPS binding energies by ΔSCF in VASP 6.6.1, with plane waves to 420 eV and PAW potentials, in the meta-GGA r²SCAN, the meta-GGA LAK and the GGA PBEsol, each self-consistent. A binding energy is the total energy with one core electron taken from one atom, less the ground state's, with the atoms held. The valence electrons relax about the hole. The hole is spherical and has no spin, and the other core electrons are frozen, so there are no multiplets, spin–orbit splittings, satellites or widths. The structures were relaxed beforehand in our DFT code's r²SCAN. The runs have the one k-point (¼, ¼, 0), 0.2 eV of Gaussian smearing and no spin. The electron goes to the Fermi level, so the cell stays neutral. The hole's periodic images are removed by this study's own model of a Gaussian charge between grounded plates, with the oxide's calculated optical permittivity. The metal's electrons screen the hole, partly on its own atom, whose gain is counted in the bands within about 1 eV of the Fermi level. Holes are made only in the metal and within about 5.5 Å of it, since in so small a cell a further one and its images can pull the oxide's conduction band down to the Fermi level. The defect has the lowest form that a search found near its site, from starts that were built by rule or proposed by learned potentials. It's named as it was built, and its bonds show what it became. Only a few of the added and near atoms have a hole. Most near ones were picked for a bond to an added atom or for the largest change of their potential in our DFT code, so they aren't typical. The Fermi level sets its charge. Its own images are removed by that model too, with the static permittivity and a charge that is fitted to the far atoms' levels. Each binding energy is calculated as a difference from the same line in a gas, and put on an absolute scale by the measured O 1s at 539.9 eV in H₂O (as given in Huang, J. Chem. Theory Comput., 20, 7990, 2024). A shift uses no measured value. Against measurements, this study's HSE06 values (r²SCAN's at metals) were off on average by 0.32 eV (28.4%) in 55 shifts of atoms at interfaces or defects (with the right sign in 50 of the 51 of 0.3 eV or more), 0.33 eV (12.1%) in 16 shifts between layers (with the right sign in 16 of the 16 of 0.3 eV or more) and 0.42 eV (42% of a typical shift of 1 eV) in 38 lines counted from another element's or from a metal's Fermi level. Our marks are 25% with nine right signs in ten for each of the first two groups, and 0.5 eV for the third. By those, the first misses. Without GeO₂'s values, whose miss led us to change Ge's PAW file, the first group was 0.29 eV (26.6%) off, and the first misses. 49 more measured values have no calculated one. A measured peak's assignment to a bonding is itself often inferred, and some were measured on another shell, as Ga's and Ge's 3d. Of the shifts in the first two groups, O's 12 were 0.50 eV (32.1%) off. As a test of the frozen core, HSE06's shifts between gas molecules were set against all-electron ΔSCF in PySCF: O 1s was, on average over 15 shifts, 0.02 eV (1%) off. Each value is one atom's, in one small model, and atoms of one bonding differ by a few tenths of an eV in a glass. The core is frozen but for the hole."], "members": [{"member": "Mo(110) with 6.2 more O per nm²: interstitial O, 1.1 Å outside the electrode's outer plane at interface 2: O260, added, with bonds to three Mo and one Al", "r²SCAN": 530.68, "LAK": 530.53, "PBEsol": 530.96}, {"member": "TaN(001) with 4.8 more O per nm²: interstitial O, 2.0 Å into the amorphous Al₂O₃ from the electrode's outer plane at interface 2: O328, added, with bonds to one Al and one Ta", "note": "With the defect, O193 lies 2.6 Å from its own site in the clean stack; the added O328 has taken the site of O193; 6 bonds beyond the defect's own atoms have formed or broken, so the changes include a rearrangement of the stack.", "r²SCAN": 530.41, "LAK": 530.45, "PBEsol": 530.55}, {"member": "TiN(001) with 5.2 more O per nm²: interstitial O, 1.7 Å into the amorphous Al₂O₃ from the electrode's outer plane at interface 1: O313, added, with bonds to one Al and one Ti", "note": "With the defect, Al277 lies 1.8 Å from its own site in the clean stack; Ti117 lies 2.7 Å from its own site in the clean stack; O302 lies 2.5 Å from its own site in the clean stack; the added O313 has taken the site of O302; 22 bonds beyond the defect's own atoms have formed or broken, so the changes include a rearrangement of the stack.", "r²SCAN": 529.68, "LAK": 529.71, "PBEsol": 529.76}, {"member": "TiN(001) with 5.2 more O per nm²: interstitial O, 2.1 Å into the amorphous Al₂O₃ from the electrode's outer plane at interface 2: O313, added, with bonds to two Ti and one Al", "note": "With the defect, Ti19 lies 2.6 Å from its own site in the clean stack; the added O313 has taken the site of O311, which has moved by 2.5 Å; 17 bonds beyond the defect's own atoms have formed or broken, so the changes include a rearrangement of the stack.", "r²SCAN": 530.83, "LAK": 530.89, "PBEsol": 530.84}, {"member": "TiN(001): interstitial O, 1.9 Å into the amorphous Al₂O₃ from the electrode's outer plane at interface 1: O301, added, with bonds to two Al and one Ti", "note": "With the defect, the added O301 has taken the site of O138, which has moved by 2.4 Å; 27 bonds beyond the defect's own atoms have formed or broken, so the changes include a rearrangement of the stack.", "r²SCAN": 530.58, "LAK": 530.62, "PBEsol": 530.6}, {"member": "W(110) with 6.2 more O per nm²: interstitial O, 1.3 Å outside the electrode's outer plane at interface 2: O260, added, with bonds to three W and one Al", "r²SCAN": 531.28, "LAK": 531.2, "PBEsol": 531.52}, {"member": "W(110) with 6.2 more O per nm²: interstitial O, 1.4 Å outside the electrode's outer plane at interface 1: O260, added, with bonds to three W and one Al", "r²SCAN": 530.72, "LAK": 530.62, "PBEsol": 531.01}], "agreement": {"margin": 0.1, "all methods": {"on_each_member's_sign": {"agree": 7, "disagree": 0}, "on_each_pair's_order": {"agree": 14, "disagree": 2, "too_close_to_tell": 5}}, "LAK against r²SCAN": {"on_each_member's_sign": {"agree": 7, "disagree": 0}, "on_each_pair's_order": {"agree": 17, "disagree": 0, "too_close_to_tell": 4}, "mean_difference": -0.0229, "mean_absolute_difference_as_percent_of_the_mean_size": 0.0, "mean_absolute_difference_in_changes_between_members_as_percent_of_their_mean_size": 17.8}, "PBEsol against r²SCAN": {"on_each_member's_sign": {"agree": 7, "disagree": 0}, "on_each_pair's_order": {"agree": 16, "disagree": 2, "too_close_to_tell": 3}, "mean_difference": 0.151, "mean_absolute_difference_as_percent_of_the_mean_size": 0.0, "mean_absolute_difference_in_changes_between_members_as_percent_of_their_mean_size": 26.3}}}, {"quantity": "the change that the defect makes in an atom's Ti 2p binding energy, in eV", "methods_and_checks": ["XPS binding energies by ΔSCF in VASP 6.6.1, with plane waves to 420 eV and PAW potentials, in the meta-GGA r²SCAN, the meta-GGA LAK and the GGA PBEsol, each self-consistent. A binding energy is the total energy with one core electron taken from one atom, less the ground state's, with the atoms held. The valence electrons relax about the hole. The hole is spherical and has no spin, and the other core electrons are frozen, so there are no multiplets, spin–orbit splittings, satellites or widths. The structures were relaxed beforehand in our DFT code's r²SCAN. The runs have the one k-point (¼, ¼, 0), 0.2 eV of Gaussian smearing and no spin. The electron goes to the Fermi level, so the cell stays neutral. The hole's periodic images are removed by this study's own model of a Gaussian charge between grounded plates, with the oxide's calculated optical permittivity. The metal's electrons screen the hole, partly on its own atom, whose gain is counted in the bands within about 1 eV of the Fermi level. Holes are made only in the metal and within about 5.5 Å of it, since in so small a cell a further one and its images can pull the oxide's conduction band down to the Fermi level. The defect has the lowest form that a search found near its site, from starts that were built by rule or proposed by learned potentials. It's named as it was built, and its bonds show what it became. Only a few of the added and near atoms have a hole. Most near ones were picked for a bond to an added atom or for the largest change of their potential in our DFT code, so they aren't typical. The Fermi level sets its charge. Its own images are removed by that model too, with the static permittivity and a charge that is fitted to the far atoms' levels. Each binding energy is calculated as a difference from the same line in a gas, and put on an absolute scale by the measured Ti 2p₃/₂ at 465.4 eV in TiCl₄ (as given in Kahk, Faraday Discuss., 236, 364, 2022). A shift uses no measured value. Against measurements, this study's HSE06 values (r²SCAN's at metals) were off on average by 0.32 eV (28.4%) in 55 shifts of atoms at interfaces or defects (with the right sign in 50 of the 51 of 0.3 eV or more), 0.33 eV (12.1%) in 16 shifts between layers (with the right sign in 16 of the 16 of 0.3 eV or more) and 0.42 eV (42% of a typical shift of 1 eV) in 38 lines counted from another element's or from a metal's Fermi level. Our marks are 25% with nine right signs in ten for each of the first two groups, and 0.5 eV for the third. By those, the first misses. Without GeO₂'s values, whose miss led us to change Ge's PAW file, the first group was 0.29 eV (26.6%) off, and the first misses. 49 more measured values have no calculated one. A measured peak's assignment to a bonding is itself often inferred, and some were measured on another shell, as Ga's and Ge's 3d. As a test of the frozen core, HSE06's shifts between gas molecules were set against all-electron ΔSCF in PySCF: Ti 2p was, in one shift, 0.29 eV (7%) too large. Each value is one atom's, in one small model, and atoms of one bonding differ by a few tenths of an eV in a glass. The core is frozen but for the hole."], "members": [{"member": "TiN(001) with 5.2 more O per nm²: interstitial O, 1.7 Å into the amorphous Al₂O₃ from the electrode's outer plane at interface 1: Ti117, bonded to the added O, with bonds to five O and one N", "note": "With the defect, Al277 lies 1.8 Å from its own site in the clean stack; Ti117 lies 2.7 Å from its own site in the clean stack; O302 lies 2.5 Å from its own site in the clean stack; the added O313 has taken the site of O302; 22 bonds beyond the defect's own atoms have formed or broken, so the changes include a rearrangement of the stack. In r²SCAN, LAK and PBEsol the hole on Ti117 with the defect takes much of an electron from the metal, so its line is a well-screened state's, up to about 1 eV under the poorly screened one.", "r²SCAN": 0.47, "LAK": 0.46, "PBEsol": 0.42}, {"member": "TiN(001) with 5.2 more O per nm²: interstitial O, 2.1 Å into the amorphous Al₂O₃ from the electrode's outer plane at interface 2: Ti19, bonded to the added O, with bonds to six O and one N", "note": "With the defect, Ti19 lies 2.6 Å from its own site in the clean stack; the added O313 has taken the site of O311, which has moved by 2.5 Å; 17 bonds beyond the defect's own atoms have formed or broken, so the changes include a rearrangement of the stack. In r²SCAN, LAK and PBEsol the hole on Ti19 with the defect takes much of an electron from the metal, so its line is a well-screened state's, up to about 1 eV under the poorly screened one.", "r²SCAN": 0.58, "LAK": 0.6, "PBEsol": 0.51}, {"member": "TiN(001): interstitial O, 1.9 Å into the amorphous Al₂O₃ from the electrode's outer plane at interface 1: Ti125, bonded to the added O, with bonds to five N and one O", "note": "With the defect, the added O301 has taken the site of O138, which has moved by 2.4 Å; 27 bonds beyond the defect's own atoms have formed or broken, so the changes include a rearrangement of the stack.", "r²SCAN": 0.29, "LAK": 0.31, "PBEsol": 0.24}], "agreement": {"margin": 0.1, "all methods": {"on_each_member's_sign": {"agree": 3, "disagree": 0}, "on_each_pair's_order": {"agree": 2, "disagree": 0, "too_close_to_tell": 1}}, "LAK against r²SCAN": {"on_each_member's_sign": {"agree": 3, "disagree": 0}, "on_each_pair's_order": {"agree": 3, "disagree": 0}, "mean_difference": 0.01, "mean_absolute_difference_as_percent_of_the_mean_size": 3.7, "mean_absolute_difference_in_changes_between_members_as_percent_of_their_mean_size": 10.3}, "PBEsol against r²SCAN": {"on_each_member's_sign": {"agree": 3, "disagree": 0}, "on_each_pair's_order": {"agree": 2, "disagree": 0, "too_close_to_tell": 1}, "mean_difference": -0.0567, "mean_absolute_difference_as_percent_of_the_mean_size": 12.7, "mean_absolute_difference_in_changes_between_members_as_percent_of_their_mean_size": 6.9}}}, {"quantity": "the change that the defect makes in an atom's W 4f binding energy, in eV", "methods_and_checks": ["XPS binding energies by ΔSCF in VASP 6.6.1, with plane waves to 420 eV and PAW potentials, in the meta-GGA r²SCAN, the meta-GGA LAK and the GGA PBEsol, each self-consistent. A binding energy is the total energy with one core electron taken from one atom, less the ground state's, with the atoms held. The valence electrons relax about the hole. The hole is spherical and has no spin, and the other core electrons are frozen, so there are no multiplets, spin–orbit splittings, satellites or widths. The structures were relaxed beforehand in our DFT code's r²SCAN. The runs have the one k-point (¼, ¼, 0), 0.2 eV of Gaussian smearing and no spin. The electron goes to the Fermi level, so the cell stays neutral. The hole's periodic images are removed by this study's own model of a Gaussian charge between grounded plates, with the oxide's calculated optical permittivity. The metal's electrons screen the hole, partly on its own atom, whose gain is counted in the bands within about 1 eV of the Fermi level. Holes are made only in the metal and within about 5.5 Å of it, since in so small a cell a further one and its images can pull the oxide's conduction band down to the Fermi level. The defect has the lowest form that a search found near its site, from starts that were built by rule or proposed by learned potentials. It's named as it was built, and its bonds show what it became. Only a few of the added and near atoms have a hole. Most near ones were picked for a bond to an added atom or for the largest change of their potential in our DFT code, so they aren't typical. The Fermi level sets its charge. Its own images are removed by that model too, with the static permittivity and a charge that is fitted to the far atoms' levels. Each binding energy is calculated as a difference from the same line in a gas, and put on an absolute scale by the measured W 4f₇/₂ at 37.92 eV in W(CO)₆ (as given in Chen, Lawrence Berkeley Laboratory preprint LBL-11443, 1980). A shift uses no measured value. Against measurements, this study's HSE06 values (r²SCAN's at metals) were off on average by 0.32 eV (28.4%) in 55 shifts of atoms at interfaces or defects (with the right sign in 50 of the 51 of 0.3 eV or more), 0.33 eV (12.1%) in 16 shifts between layers (with the right sign in 16 of the 16 of 0.3 eV or more) and 0.42 eV (42% of a typical shift of 1 eV) in 38 lines counted from another element's or from a metal's Fermi level. Our marks are 25% with nine right signs in ten for each of the first two groups, and 0.5 eV for the third. By those, the first misses. Without GeO₂'s values, whose miss led us to change Ge's PAW file, the first group was 0.29 eV (26.6%) off, and the first misses. 49 more measured values have no calculated one. A measured peak's assignment to a bonding is itself often inferred, and some were measured on another shell, as Ga's and Ge's 3d. Of the shifts in the first two groups, W's 3 were 0.08 eV (22%) off, too small. As a test of the frozen core, HSE06's shifts between gas molecules were set against all-electron ΔSCF in PySCF: W 4f was, in one shift, 0.20 eV (5%) too large. Each value is one atom's, in one small model, and atoms of one bonding differ by a few tenths of an eV in a glass. The core is frozen but for the hole."], "members": [{"member": "W(110) with 6.2 more O per nm²: interstitial O, 1.3 Å outside the electrode's outer plane at interface 2: W2, bonded to the added O, with bonds to seven W and two O", "r²SCAN": 0.58, "LAK": 0.6, "PBEsol": 0.52}, {"member": "W(110) with 6.2 more O per nm²: interstitial O, 1.4 Å outside the electrode's outer plane at interface 1: W79, bonded to the added O, with bonds to seven W and two O", "r²SCAN": 0.34, "LAK": 0.34, "PBEsol": 0.32}], "agreement": {"margin": 0.1, "all methods": {"on_each_member's_sign": {"agree": 2, "disagree": 0}, "on_each_pair's_order": {"agree": 1, "disagree": 0}}, "LAK against r²SCAN": {"on_each_member's_sign": {"agree": 2, "disagree": 0}, "on_each_pair's_order": {"agree": 1, "disagree": 0}, "mean_difference": 0.01, "mean_absolute_difference_as_percent_of_the_mean_size": 2.2, "mean_absolute_difference_in_changes_between_members_as_percent_of_their_mean_size": 8.3}, "PBEsol against r²SCAN": {"on_each_member's_sign": {"agree": 2, "disagree": 0}, "on_each_pair's_order": {"agree": 1, "disagree": 0}, "mean_difference": -0.04, "mean_absolute_difference_as_percent_of_the_mean_size": 8.7, "mean_absolute_difference_in_changes_between_members_as_percent_of_their_mean_size": 16.7}}}]}